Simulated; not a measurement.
{"material": "Im-3m Mo(110) on Pnma Ni₂Si(100)", "family": "joints between two conductors", "design": {"substrate": "Ni2Si", "film": "Mo", "fit": 1}, "method": "One abrupt interface between two stoichiometric slabs in vacuum, at 0 K, with the film strained to the substrate. Indices are on the axes of each space group's standard setting. Each crystal was relaxed beforehand in r²SCAN+rVV10 in VASP. The learned potential PET-MAD ranked its faces and endings, and with D3 chose the arrangement, and but for magnetic metals and some other magnets set the film's thinning and inner displacements and each slab's far face, which DFT holds as they are. r²SCAN+rVV10 in our DFT code (PAW, 480 eV, dipole correction) relaxed up to 6 Å on each side of the interface, and the same atoms of each slab alone, for up to three pairs of endings. The values are those of the pair with the highest work of separation less the cost of its two cuts, which is the potential's less what the bare slabs gain in DFT.", "check_against_measurements": {"summary": "The works were compared with published values for 30 pairs. The 6 pairs of solid elements, whose values rest on estimated surface energies, were 0.27 J/m² off (root mean square), but the 24 of a metal on a carbide, nitride or boride, mostly measured as liquid drops and then raised by 28% (the median by which the solid metals' calculated surface energies exceed their liquids' measured surface tensions), were 1.3 J/m² too high on average, and their differences hardly beat predicting none (1.15 against 1.26 J/m²). The work functions of 41 faces, nearly all of elements, were 0.31 eV off, and 0.11 eV too low on average. Works between other compounds, and the distance, are unchecked. About a fifth of the library was added after this comparison: most of its magnets, ordered alloys and semimetals, every crystal of over 24 atoms, and those with Pr, Nd or a noble gas.", "properties": {"work of separation": {"bar": "missed, with an error in a change of 1.18 J/m², against a bar of 0.45 and 1.44 for predicting no change", "least_change_taken_as_resolved": "1.45 J/m²"}, "contact potential": {"bar": "missed, with an error in a change of 0.41 eV, against a bar of 0.30 and 0.82 for predicting no change", "least_change_taken_as_resolved": "0.45 eV"}}}, "warnings": ["Nothing tests how far the two crystals would react in time, or whether this interface could be grown. Other faces, endings or oxygen contents can give very different values."], "substrate": {"formula": "Ni2Si", "space_group": "Pnma", "lattice_lengths_A": [4.913, 3.698, 6.996], "face": "(100)", "cells_in_the_ending": 1, "outer_planes_before_relaxing": "Ni, Ni at 0.4 Å, NiSi at 1.1 Å, NiSi at 1.7 Å", "on_the_relaxed_bare_face": "each element's outermost atom lies at a depth of 0.0 Å for Ni and 0.8 Å for Si", "bare_work_function_eV": 4.57}, "film": {"formula": "Mo", "space_group": "Im-3m", "lattice_lengths_A": [3.149, 3.149, 3.149], "face": "(110)", "cells_in_the_ending": 1, "outer_planes_before_relaxing": "Mo, Mo at 2.2 Å", "note": "The lattice lengths are the unstrained crystal's, and the bare levels the strained film's.", "bare_work_function_eV": 4.68}, "fit": "11 cells of Mo(110) on 3 of Ni₂Si(100), with [1-12] along [011], in 77.6 Å² and 156 atoms; the film is strained by +2.6% and −1.9% in the plane and −0.3% along its normal", "values": {"work_of_separation_J_per_m2": 4.56, "shortest_distance_across_A": 2.35, "contact_potential_eV": 0.11}, "standard_errors": {"work_of_separation_J_per_m2": 0.12, "contact_potential_eV": 0.13, "shortest_distance_across_A": 0.06}, "definitions": {"work_of_separation_J_per_m2": "The energy to part the interface into two relaxed slabs, with the film still strained.", "shortest_distance_across_A": "The shortest distance between an atom of the substrate and one of the film.", "contact_potential_eV": "The film's work function less the substrate's, on the bare faces that join.", "standard_errors": "Rough allowances for tied endings, a field in a slab, charge in r²SCAN's bands or a semimetal's gap on the k-mesh. They aren't statistical, and leave out the method's own error."}, "search": ["the learned potential PET-MAD, with D3's dispersion, relaxed 30 placings of 3 pairs of endings, and has a work of separation of 4.80 J/m² for this one", "Ni₂Si ends, before relaxing and in one cell of its face, in Ni, Ni at 0.4 Å, NiSi at 1.1 Å, NiSi at 1.7 Å"], "other_endings": ["in the same DFT with Ni₂Si ending in Ni, NiSi at 0.7 Å, NiSi at 1.3 Å, Ni at 2.0 Å, which ranks 0.16 J/m² behind: contact potential −0.14 eV and work of separation 4.32 J/m², with a bare work function of 4.82 eV for Ni₂Si and Mo–Ni nearest across (its joined cell's furthest atom, of Si, moved 0.65 Å)", "in the same DFT with Ni₂Si ending in NiSi, NiSi at 0.7 Å, Ni at 1.4 Å, Ni at 1.8 Å, which ranks 0.18 J/m² behind: contact potential +0.05 eV and work of separation 4.39 J/m², with a bare work function of 4.64 eV for Ni₂Si and Mo–Si nearest across (its joined cell's furthest atom, of Ni, moved 1.32 Å; less sure, for a rearranged joined cell)", "another pair of endings ties with the first, in this ranking or in the potential's alone, so its values could have come first"], "bonding": "shortest distance across 2.35 Å (Mo–Ni, the film's atom first); contacts within 1.17 times their covalent radii and 0.7 Å of both atoms' shortest: Mo–Ni 36.1 per nm² at 2.35–3.03 Å, Mo–Si 11.6 per nm² at 2.81–3.07 Å", "structure": {"cell_A": [[3.698, 6.996, 0.0], [-7.396, 6.996, 0.0], [0.0, 0.0, 38.4]], "symbols": "Ni Si Si Ni Ni Ni Ni Si Si Ni Ni Ni Ni Si Si Ni Ni Ni Ni Si Si Ni Ni Ni Ni Si Si Ni Ni Ni Ni Si Si Ni Ni Ni Ni Si Si Ni Ni Ni Ni Si Si Ni Ni Ni Ni Si Si Ni Ni Ni Ni Si Si Ni Ni Ni Ni Si Si Ni Ni Ni Ni Si Si Ni Ni Ni Ni Si Si Ni Ni Ni Ni Si Si Ni Ni Ni Ni Si Si Ni Ni Ni Mo Mo Mo Mo Mo Mo Mo Mo Mo Mo Mo Mo Mo Mo Mo Mo Mo Mo Mo Mo Mo Mo Mo Mo Mo Mo Mo Mo Mo Mo Mo Mo Mo Mo Mo Mo Mo Mo Mo Mo Mo Mo Mo Mo Mo Mo Mo Mo Mo Mo Mo Mo Mo Mo Mo Mo Mo Mo Mo Mo Mo Mo Mo Mo Mo Mo", "substrate_atoms": 90, "positions_from_the_learned_potential_A": [[-2.77, 7.45, 7.27], [-2.77, 9.73, 7.36], [-4.62, 6.28, 7.74], [-0.92, 10.98, 7.87], [-0.92, 8.61, 8.43], [-2.77, 12.43, 8.83], [-2.77, 10.05, 9.63], [-2.77, 7.74, 9.59], [-0.92, 11.26, 10.13], [-4.62, 6.56, 10.21], [-0.93, 8.96, 10.92], [-2.77, 11.97, 11.33], [-2.77, 7.41, 11.9], [-2.77, 9.7, 12.1], [-4.62, 6.2, 12.51], [-0.92, 10.91, 12.69], [-0.93, 8.43, 13.32], [-2.77, 12.47, 13.76], [-2.76, 10.04, 14.32], [-2.73, 7.8, 14.58], [-0.95, 11.24, 15.04], [-4.6, 6.6, 15.01], [-0.93, 8.99, 15.76], [-2.9, 11.71, 16.26], [-2.76, 7.34, 16.8], [-2.82, 9.5, 17.77], [-4.62, 6.04, 17.15], [-1.02, 10.8, 17.58], [-0.81, 8.35, 18.11], [-2.71, 12.9, 18.43], [-6.47, 7.45, 7.27], [0.92, 2.73, 7.36], [2.77, 6.28, 7.74], [-4.62, 10.98, 7.87], [-4.62, 8.61, 8.43], [0.93, 5.44, 8.83], [0.92, 3.05, 9.63], [-6.47, 7.74, 9.59], [-4.62, 11.26, 10.13], [2.77, 6.56, 10.21], [-4.62, 8.96, 10.92], [0.92, 4.97, 11.33], [-6.47, 7.41, 11.9], [0.92, 2.7, 12.1], [2.77, 6.2, 12.51], [-4.62, 10.91, 12.69], [-4.58, 8.47, 13.34], [0.91, 5.48, 13.8], [0.94, 2.98, 14.32], [-6.47, 7.74, 14.39], [-4.66, 11.23, 14.94], [2.77, 6.55, 15.08], [-4.54, 9.12, 15.92], [0.91, 4.46, 16.3], [-6.46, 7.45, 16.58], [0.92, 2.45, 17.81], [2.73, 5.93, 17.26], [-4.63, 10.82, 18.07], [-4.63, 8.1, 18.22], [0.84, 5.4, 18.44], [0.92, 7.45, 7.27], [-2.77, 2.73, 7.36], [-0.92, 6.28, 7.74], [-0.92, 3.98, 7.87], [-0.92, 1.61, 8.43], [-2.77, 5.44, 8.83], [-2.77, 3.05, 9.63], [0.93, 7.74, 9.59], [-0.92, 4.26, 10.13], [-0.92, 6.56, 10.21], [-0.93, 1.97, 10.92], [-2.77, 4.97, 11.33], [0.92, 7.41, 11.9], [-2.77, 2.7, 12.1], [-0.92, 6.2, 12.51], [-0.92, 3.92, 12.69], [-0.96, 1.46, 13.34], [-2.76, 5.51, 13.75], [-2.79, 3.03, 14.33], [0.89, 7.76, 14.54], [-0.89, 4.21, 14.93], [-0.94, 6.48, 15.22], [-0.94, 2.09, 15.88], [-2.71, 4.73, 16.15], [0.91, 7.25, 16.71], [0.95, 9.53, 17.39], [-1.03, 6.1, 17.56], [-0.98, 3.7, 18.03], [-0.92, 0.99, 18.15], [-2.97, 5.2, 18.4], [0.85, 2.26, 31.13], [-6.37, 7.66, 29.01], [0.86, 2.26, 26.79], [-6.38, 7.66, 24.59], [0.85, 2.25, 22.4], [-6.43, 7.71, 20.19], [0.52, 5.44, 31.13], [0.69, 3.85, 29.01], [0.52, 5.44, 26.79], [0.69, 3.85, 24.58], [0.57, 5.46, 22.38], [0.76, 3.81, 20.24], [2.54, 7.35, 31.13], [2.71, 5.75, 29.01], [2.54, 7.35, 26.79], [2.71, 5.76, 24.58], [2.53, 7.36, 22.36], [2.72, 5.82, 20.16], [-1.84, 6.71, 31.13], [-1.66, 5.12, 29.01], [-1.83, 6.71, 26.79], [-1.67, 5.12, 24.57], [-1.82, 6.72, 22.34], [-1.48, 5.17, 20.28], [0.18, 8.62, 31.13], [0.35, 7.03, 29.01], [0.18, 8.62, 26.79], [0.35, 7.04, 24.58], [0.17, 8.62, 22.33], [0.37, 7.15, 20.14], [-1.5, 3.53, 31.13], [-1.33, 1.94, 29.01], [-1.5, 3.53, 26.79], [-1.34, 1.94, 24.59], [-1.51, 3.56, 22.37], [-1.34, 2.08, 20.23], [-4.19, 7.98, 31.13], [-4.02, 6.39, 29.01], [-4.19, 7.98, 26.79], [-4.02, 6.38, 24.57], [-4.21, 7.95, 22.39], [-4.12, 6.38, 20.2], [-2.17, 9.89, 31.13], [-2.0, 8.3, 29.01], [-2.17, 9.89, 26.79], [-2.0, 8.3, 24.57], [-2.15, 9.87, 22.33], [-2.13, 8.21, 20.15], [-3.85, 4.8, 31.13], [0.02, 10.21, 29.01], [-3.85, 4.8, 26.79], [0.01, 10.21, 24.57], [-3.86, 4.79, 22.31], [0.06, 10.23, 20.03], [-4.52, 11.16, 31.13], [-4.35, 9.57, 29.01], [-4.52, 11.16, 26.79], [-4.35, 9.57, 24.58], [-4.5, 11.18, 22.39], [-4.36, 9.53, 20.26], [-6.21, 6.08, 31.13], [-2.34, 11.48, 29.01], [-6.2, 6.08, 26.79], [-2.33, 11.47, 24.58], [-6.22, 6.05, 22.34], [-2.36, 11.3, 20.13]], "relaxed_positions_A": [[-2.77, 7.45, 7.27], [-2.77, 9.73, 7.36], [-4.62, 6.28, 7.74], [-0.92, 10.98, 7.87], [-0.92, 8.61, 8.43], [-2.77, 12.43, 8.83], [-2.77, 10.05, 9.63], [-2.77, 7.74, 9.59], [-0.92, 11.26, 10.13], [-4.62, 6.56, 10.21], [-0.93, 8.96, 10.92], [-2.77, 11.97, 11.33], [-2.77, 7.41, 11.9], [-2.77, 9.7, 12.1], [-4.62, 6.2, 12.51], [-0.92, 10.91, 12.69], [-0.92, 8.39, 13.36], [-2.78, 12.54, 13.79], [-2.76, 10.07, 14.33], [-2.73, 7.84, 14.68], [-0.94, 11.26, 15.03], [-4.6, 6.6, 15.09], [-0.91, 9.05, 15.8], [-2.88, 11.77, 16.27], [-2.76, 7.34, 16.87], [-2.84, 9.5, 17.78], [-4.61, 6.06, 17.24], [-1.04, 10.81, 17.65], [-0.86, 8.37, 18.14], [-2.71, 12.9, 18.51], [-6.47, 7.45, 7.27], [0.92, 2.73, 7.36], [2.77, 6.28, 7.74], [-4.62, 10.98, 7.87], [-4.62, 8.61, 8.43], [0.93, 5.44, 8.83], [0.92, 3.05, 9.63], [-6.47, 7.74, 9.59], [-4.62, 11.26, 10.13], [2.77, 6.56, 10.21], [-4.62, 8.96, 10.92], [0.92, 4.97, 11.33], [-6.47, 7.41, 11.9], [0.92, 2.7, 12.1], [2.77, 6.2, 12.51], [-4.62, 10.91, 12.69], [-4.58, 8.44, 13.37], [0.91, 5.56, 13.82], [0.93, 3.03, 14.32], [-6.48, 7.8, 14.51], [-4.64, 11.25, 14.95], [2.77, 6.57, 15.16], [-4.57, 9.15, 15.91], [0.93, 4.6, 16.28], [-6.43, 7.46, 16.66], [0.95, 2.5, 17.77], [2.74, 5.98, 17.35], [-4.61, 10.85, 18.1], [-4.63, 8.14, 18.24], [0.86, 5.39, 18.51], [0.92, 7.45, 7.27], [-2.77, 2.73, 7.36], [-0.92, 6.28, 7.74], [-0.92, 3.98, 7.87], [-0.92, 1.61, 8.43], [-2.77, 5.44, 8.83], [-2.77, 3.05, 9.63], [0.93, 7.74, 9.59], [-0.92, 4.26, 10.13], [-0.92, 6.56, 10.21], [-0.93, 1.97, 10.92], [-2.77, 4.97, 11.33], [0.92, 7.41, 11.9], [-2.77, 2.7, 12.1], [-0.92, 6.2, 12.51], [-0.92, 3.92, 12.69], [-0.96, 1.43, 13.37], [-2.75, 5.58, 13.79], [-2.79, 3.06, 14.31], [0.9, 7.82, 14.68], [-0.9, 4.25, 14.94], [-0.93, 6.51, 15.3], [-0.97, 2.13, 15.88], [-2.71, 4.7, 16.19], [0.91, 7.3, 16.84], [0.96, 9.54, 17.56], [-1.02, 6.11, 17.65], [-0.93, 3.73, 18.02], [-0.85, 1.06, 18.17], [-2.96, 5.16, 18.45], [0.86, 2.26, 31.2], [-6.36, 7.66, 29.08], [0.86, 2.26, 26.86], [-6.37, 7.66, 24.65], [0.86, 2.26, 22.47], [-6.41, 7.71, 20.23], [0.53, 5.44, 31.2], [0.7, 3.84, 29.08], [0.53, 5.44, 26.86], [0.69, 3.85, 24.65], [0.56, 5.47, 22.44], [0.75, 3.78, 20.27], [2.54, 7.34, 31.2], [2.71, 5.75, 29.08], [2.54, 7.34, 26.86], [2.72, 5.76, 24.64], [2.54, 7.36, 22.43], [2.72, 5.82, 20.22], [-1.83, 6.71, 31.2], [-1.66, 5.12, 29.08], [-1.83, 6.71, 26.86], [-1.66, 5.12, 24.63], [-1.82, 6.72, 22.43], [-1.46, 5.16, 20.3], [0.19, 8.62, 31.2], [0.36, 7.02, 29.08], [0.19, 8.62, 26.86], [0.36, 7.04, 24.65], [0.18, 8.62, 22.4], [0.37, 7.15, 20.18], [-1.49, 3.53, 31.2], [-1.32, 1.94, 29.08], [-1.49, 3.53, 26.86], [-1.34, 1.93, 24.64], [-1.49, 3.55, 22.45], [-1.34, 2.06, 20.28], [-4.18, 7.98, 31.2], [-4.01, 6.39, 29.08], [-4.18, 7.98, 26.86], [-4.02, 6.39, 24.63], [-4.2, 7.96, 22.45], [-4.08, 6.4, 20.24], [-2.16, 9.89, 31.2], [-1.99, 8.3, 29.08], [-2.16, 9.89, 26.86], [-2.0, 8.3, 24.63], [-2.15, 9.88, 22.41], [-2.11, 8.22, 20.22], [-3.84, 4.8, 31.2], [0.02, 10.2, 29.08], [-3.84, 4.8, 26.86], [0.02, 10.2, 24.63], [-3.85, 4.8, 22.39], [0.05, 10.23, 20.12], [-4.52, 11.16, 31.2], [-4.35, 9.57, 29.08], [-4.52, 11.16, 26.86], [-4.34, 9.57, 24.65], [-4.51, 11.16, 22.45], [-4.35, 9.55, 20.3], [-6.2, 6.07, 31.2], [-2.33, 11.48, 29.08], [-6.2, 6.07, 26.86], [-2.32, 11.48, 24.64], [-6.21, 6.06, 22.4], [-2.36, 11.3, 20.19]], "largest_force_eV_per_A": 0.052}, "run_times": ["structure search with the learned potential PET-MAD and D3 (156 atoms): 331 s on 16 vCPUs (AMD EPYC).", "r²SCAN+rVV10 relaxation of a slab in our DFT code, 7 runs (66 to 156 atoms): 41 to 460 s each on 16 vCPUs (AMD EPYC, Intel Xeon).", "r²SCAN+rVV10 single point of a slab in our DFT code, 7 runs (66 to 156 atoms): 27 to 596 s each on 16 vCPUs (AMD EPYC, Intel Xeon)."]}